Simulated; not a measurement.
{"step": "Mo(Cp)* → Mo(cyclo[CCHCHCHCH])* + H*", "abbreviations": {"Cp": "cyclopentadienyl, C5H5"}, "face": "Mo₃Si(110)", "about": "Part of a network of reactions for the thermal atomic layer deposition of Mo3Si on itself. The slab was cut from the crystal at rev-vdW-DF2's lattice (a = 4.891 Å), and is 6.7 Å thick, with its lowest 44% of atoms held and Si outermost. In rev-vdW-DF2 it had the lowest surface energy of 15 endings of 5 low-index faces that aren't polar, each in its smallest cell, at chemical potentials midway between those of the film's equilibria with its two neighbouring solids. In rev-vdW-DF2's tests of this slab with Cl, CO and an adatom, a finer k-mesh than the energies' moved an energy of adsorption by up to 0.008 eV (0.5%), a wider cell (where the site was the same) by 0.005 eV (0.3%), and more held layers by 0.05 eV (3.1%), where the percentages are of those energies' mean size.", "method": "Plane-wave PAW DFT in our DFT code. rev-vdW-DF2 made the structures and vibrations, from starts that learned potentials proposed, and r²SCAN+rVV10, optB88-vdW and RPBE are single points on those structures. optB88-vdW is close kin to rev-vdW-DF2, so their agreement shows little, and RPBE has no dispersion, so it binds large fragments too weakly. A star marks what is adsorbed. Each fragment is alone in its cell on a clean face, where a film that grows is crowded and rough. Energies are electronic, with no zero-point energy unless they say so. The slab is Mo48Si24, with its lowest 32 atoms held, in a cell of 1.35 nm² by 25 Å, with a dipole correction. Its k-mesh is 2×2 shifted for structures and 3×3 shifted for energies, which are extrapolated from a Gaussian smearing of 0.2 eV. Each energy had a search for lower electronic states. rev-vdW-DF2's also tested for a magnet, and the other methods have spin only where it found one. Wavenumbers are with the slab held still, so by the reduced mass the stretch of a bond to one of its atoms is too low, by up to about half where that atom is much the lighter. Reactants and products are each at their lowest found, and apart, from runs that aren't among those timed here. Atoms count as bonded within 1.22 times the sum of their covalent radii plus 0.1 Å, and hollows of different stacking aren't told apart.", "search": "The learned potential PET-MAD began 18 scans and 40 guesses with the bonds half made, and refined the lowest, which it also tried at 24 other places. Another learned potential climbed from 32 copies of the lowest tops. DFT tried 1 of the lowest paths, and a lower one may exist. Moves between sites and conformers are taken to be faster than the step. One calculator jumped between all these structures, which is the likely cause of any warning on its trajectory's energy.", "known_errors": ["Against 15 barriers of small molecules on Ru, Rh, Ir and NiAl, derived from measurements (three are those of functionals that match molecular beams, one of them RPBE), the mean absolute error was 0.41 eV (46% of the mean size) in rev-vdW-DF2, 0.50 (55%) in r²SCAN+rVV10, 0.35 (39%) in optB88-vdW and 0.16 (18%) in RPBE. On average rev-vdW-DF2 put the 7 from the gas 0.56 eV (77%) too low, the 5 splittings on the surface 0.29 eV (31%) too low and the 3 recombinations 0.28 eV (22%) too high. In rev-vdW-DF2, 29 differences between them of over 0.2 eV (0.87 on average) were 58% off, and 86% had the right sign. So rev-vdW-DF2 missed our pass mark (0.2 eV and 25%, with differences under 50% off and 85% right in sign). RPBE met it. Trends between faces are barely tested. No measured case had a halogen, a precursor or a large ligand, or was on Mo or a silicide.", "In all 26 whole reactions that were checked against tabulated enthalpies (of metal halides, carbonyls and RuO₄), all four methods put the way from the gaseous precursor to the film too far uphill, by a mean 1.6 to 1.9 eV a molecule (47% to 57% of the mean size). Their spread doesn't show this error, and how it's shared among the steps is unknown.", "A random 162 steps were searched again on PET-MAD alone, about three times as hard and from another seed. In rev-vdW-DF2 its top was over 0.1 eV lower (about 14% of a typical barrier) in 24, and that much higher in 11. Only 10 of the lower ones were converged saddles that lead to the products, and those were at most 0.5 eV lower.", "As a test of the program alone, VASP made r²SCAN+rVV10 single points on the same structures for 1099 steps of smaller fragments without spin. Its barriers differed from our DFT code's by a mean 0.004 eV (0.6% of their mean size), and by at most 0.03."], "outcome": "The top is a saddle that was converged on DFT's forces, with a negative curvature along its mode. DFT relaxations from its two sides gave the structures before and after it. Those could stop at 0.05 eV/Å, so either may be a shelf and no true minimum.", "top_above_the_reactants_eV": {"rev-vdW-DF2": 1.63, "r²SCAN+rVV10": 1.7, "optB88-vdW": 1.7, "RPBE": 1.82, "range": "0.19 eV, 11% of their mean size (0.07 eV without RPBE)"}, "reaction_energy_eV": {"rev-vdW-DF2": 0.55, "r²SCAN+rVV10": 0.53, "optB88-vdW": 0.63, "RPBE": 0.82, "range": "0.29 eV, 46% of their mean size (0.10 eV without RPBE)", "signs": "agree"}, "rates": {"about": "By transition-state theory, at kT/h over the highest in free energy of the top and the two sides, with no tunnelling, diffusion or count of equivalent paths. Where two fragments meet, a constant is per site, and is to be multiplied by both coverages. The adsorbate's atoms vibrate harmonically on a rigid slab, with imaginary modes and those under 50 cm⁻¹ raised to that, which understates the entropy of what is loosely bound.", "°C": [200, 300, 400], "forward": {"rev-vdW-DF2_zero_point_change_to_the_top_eV": -0.16, "rev-vdW-DF2_prefactor_over_the_top_at_300_°C_per_s": "7.2e+11", "log10_rate_constant_per_s": {"rev-vdW-DF2": [-3.8, -1.0, 0.9], "r²SCAN+rVV10": [-4.6, -1.7, 0.4], "optB88-vdW": [-4.5, -1.6, 0.4], "RPBE": [-5.8, -2.7, -0.5], "range": [2.0, 1.7, 1.4], "range_without_RPBE": [0.8, 0.7, 0.5]}}, "backward": {"rev-vdW-DF2_zero_point_change_to_the_top_eV": -0.06, "rev-vdW-DF2_prefactor_over_the_top_at_300_°C_per_s": "1.2e+13", "log10_rate_constant_per_s": {"rev-vdW-DF2": [2.2, 4.2, 5.5], "r²SCAN+rVV10": [1.1, 3.3, 4.8], "optB88-vdW": [2.3, 4.2, 5.6], "RPBE": [3.0, 4.8, 6.1], "range": [1.9, 1.5, 1.3], "range_without_RPBE": [1.2, 0.9, 0.8]}}}, "in_rev-vdW-DF2": {"apart": {"Mo(Cp)*": "Mo to 3 Mo and 3 Si", "Mo(cyclo[CCHCHCHCH])*": "Mo to 3 Mo and 3 Si; C to 1 Si", "H*": "H to 3 Mo"}, "along_the_path": {"before": {"eV_against_the_top_on_the_structures_mesh": -1.58, "parting_C2–H3_Å": 1.09, "bonded": "Mo to 3 Mo and 3 Si"}, "top": {"eV_against_the_top_on_the_structures_mesh": 0.0, "parting_C2–H3_Å": 1.66, "bonded": "Mo to 4 Mo and 2 Si; C to 1 Mo; H to 1 Mo and 1 Si"}, "after": {"eV_against_the_top_on_the_structures_mesh": -0.17, "parting_C2–H3_Å": 2.41, "bonded": "Mo to 3 Mo and 2 Si; C to 1 Mo; H to 2 Mo"}}, "at_the_top": {"bonds_to_the_slab_Å": {"Mo1–Si(s)": [2.44, 2.5], "Mo1–Mo(s)": [2.67, 2.77, 3.34, 3.43], "C2–Mo(s)": [2.28], "H3–Si(s)": [1.8], "H3–Mo(s)": [1.82]}, "own_bonds_Å": {"Mo1–C2": 2.14, "Mo1–C4": 2.25, "C2–C4": 1.45, "Mo1–C6": 2.39, "C4–C6": 1.43, "Mo1–C8": 2.42, "C6–C8": 1.42, "Mo1–C10": 2.3, "C2–C10": 1.45, "C8–C10": 1.43}, "bader_charge_e": -0.27, "bader_charges_e": {"Mo1": 0.59, "C2": -0.37, "C4": -0.14, "C6": -0.12, "C8": -0.12, "C10": -0.12}, "work_function_eV": {"clean": 4.7, "with_it": 4.29}, "d_band_centre_of_the_bonded_atoms_when_clean_eV": -0.34, "largest_move_of_a_slab_atom_Å": 0.35, "wavenumbers_cm-1": "597i 74 93 134 197 226 242 300 374 454 579 624 655 779 800 801 821 856 881 991 1017 1044 1090 1159 1265 1317 1375 1393 1456 3097 3121 3132 3146", "structure_Å": "Mo1 0.00 0.00 1.01; C2 -0.08 -1.93 1.93; H3 0.61 -3.18 1.09; C4 1.15 -1.33 2.41; H5 2.16 -1.65 2.13; C6 0.84 -0.22 3.24; H7 1.56 0.45 3.71; C8 -0.57 -0.13 3.36; H9 -1.12 0.62 3.92; C10 -1.14 -1.20 2.61; H11 -2.20 -1.45 2.56; Mo(s) -0.05 0.28 -1.64; Mo(s) 1.93 -1.12 -1.47; Mo(s) 0.40 3.02 -0.58; Mo(s) -0.34 -2.43 -0.28; Si(s) 2.06 1.08 0.11; Si(s) -2.18 -0.47 0.02; Si(s) 2.02 -3.40 -0.02"}}, "run_times": ["a search for a fragment's poses with the learned potential PET-MAD (83 atoms): 507 s on 16 vCPUs (Intel Xeon).", "a search for a step's saddles with the learned potential PET-MAD (83 atoms): 1,208 s on 16 vCPUs (Intel Xeon).", "rev-vdW-DF2 search for a saddle and its ends in our DFT code, with the learned potential PET-MAD choosing the steps (83 atoms): 1,225 s on 16 vCPUs (Intel Xeon).", "rev-vdW-DF2 relaxation of a slab in our DFT code (72 atoms): 31 s on 16 vCPUs (AMD EPYC).", "rev-vdW-DF2 single point on a slab in our DFT code, with a search for lower electronic states, 3 runs (72 to 83 atoms): 15 to 1,444 s each on 16 vCPUs (AMD EPYC, Intel Xeon).", "r²SCAN+rVV10 single point on a slab in our DFT code, with a search for lower electronic states, 2 runs (72 to 83 atoms): 108 to 212 s each on 16 vCPUs (AMD EPYC).", "optB88-vdW single point on a slab in our DFT code, with a search for lower electronic states, 2 runs (72 to 83 atoms): 43 to 72 s each on 16 vCPUs (AMD EPYC).", "RPBE single point on a slab in our DFT code, with a search for lower electronic states, 2 runs (72 to 83 atoms): 35 to 65 s each on 16 vCPUs (AMD EPYC, Intel Xeon).", "searches for saddles and their ends with a learned potential, and not DFT (83 atoms): 20 s on one shared H100.", "rev-vdW-DF2 force constants of an adsorbate by finite differences in our DFT code, 2 runs (83 atoms): 478 to 890 s each on 16 vCPUs (AMD EPYC, Intel Xeon)."]}